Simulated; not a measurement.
{"formula": "NiAlSi", "space_group": "R-3m", "property": "optical response and colour of a metal", "method": {"name": "r²SCAN", "program": "dft", "known_error": "In our tests on 21 metals, its reflectance near 633 nm missed the measured one by 4 percentage points in the median, but by 19 to 28 in copper, TiN and AuAl₂, and in an earlier test by 38 in VN."}, "notes": ["The spectrum is that of independent particles, without local fields or spin–orbit coupling. The free electrons' damping isn't calculated, but taken as 0.1 eV. The transitions between bands are smeared by 0.1 eV, and their lifetimes, which would smooth peaks and dips, are left out.", "A reflectance is a flat surface's at normal incidence, and the colour is that of its mirror reflection in daylight. They and ε are means over polarisations. The film is free-standing and has that mean ε, and the sunlight is AM1.5G. The sphere is far smaller than the wavelength, and a value for a range is a mean over photon energy. The dip is the lowest clear local minimum from 390 to 750 nm, and its place is only rough.", "The lowest plasmon is taken as the first energy at which ε₁ rises through zero with an ε₂ under 2, or under 5 if that zero is sharp. The strongest peak of energy loss can lie far higher. Over 8 eV ε₁ often grazes zero, so the plasmon can be many eV wide, and another zero could have counted. Its energy hasn't been tested against measurement."], "values": {"unscreened_plasma_energy_of_free_electrons_eV": 6.62, "least_unscreened_plasma_energy_over_polarisations_eV": 6.15, "polarisation_of_plasmon_and_onset": "across c", "lowest_plasmon_eV": 18.52, "interband_onset_eV": null, "reflectance_percent": {"450 nm": 48, "550 nm": 36, "633 nm": 37, "650 nm": 41}, "permittivity_at_633_nm": {"ε1": 0.01, "ε2": 7.6}, "dip_in_reflectance": {"wavelength_nm": 580, "reflectance_percent": 33}, "interband_ε2": {"0.5 eV": 29, "0.75 eV": 37, "1 eV": 25, "1.25 eV": 12, "1.5 eV": 7.5, "2 eV": 7.1, "3 eV": 18, "5 eV": 11}, "colour_CIELAB": {"L*": 67, "a*": 3, "b*": -13, "C*": 13}, "sunlight_absorbed_by_an_opaque_piece_percent": 38, "daylight_through_a_10_nm_film_percent": 41, "width_of_hyperbolic_range_eV": 0.0, "absorption_of_a_small_sphere_in_water_um2_per_um3": {"400 to 700 nm": 16, "700 to 1350 nm": 7.2}, "mean_interband_ε2_from_800_to_2500_nm": 23}, "structure": {"cell": {"a": 3.842, "c": 19.366}, "sites": [["Ni", "3a", 0, 0, 0], ["Ni", "3b", 0, 0, 0.5], ["Al", "6c", 0, 0, 0.1223], ["Si", "6c", 0, 0, 0.3772]], "relaxed_in": "r²SCAN", "starting_structure": "a calculated one from the Alexandria database"}, "ground_state": {"method": "r²SCAN", "program": "dft", "energy_above_hull_meV_per_atom": 60, "magnetic_order": "none"}, "notes_on_the_results": {"notes": ["The free electrons' plasma energy is 6.62 eV (6.8 across c and 6.1 along c). The plasmon is given for light polarised across c, where the crystal conducts best. That polarisation's ε₁ first rises through zero at 1.95 eV, but with an ε₂ of 7.3 that is too damped to count as a plasmon. The lowest zero that is sharp, or has little loss, is the plasmon at 18.52 eV.", "Up to 8 eV, the mean ε₂ of the transitions between bands has local peaks of 39 at 0.7 eV and 19 at 2.9 eV. For light polarised across c, the ε₂ of the transitions between bands is already over 1 at 0.3 eV, the lowest energy that is looked at, so no onset is given. A clear window, in which it stays under 1 just above the plasmon, is looked for only where the plasmon lies under 5 eV.", "At 633 nm, depending on the polarisation, it reflects 37% across c and 39% along c, a contrast of 2 points.", "Between 0.5 and 5 eV, a small sphere of it in water absorbs with its most prominent peak at 1.83 eV, where its cross-section for each volume is 26 μm² per μm³ and ε is −2.8 + 7.2i for the polarisation that absorbs most. By 5 eV that cross-section has risen further, to 47. The sphere's plasmon needs ε₁ near −3.5 and a small ε₂.", "From 4.20 eV to 4.75 eV, ε₁ is negative for one polarisation and positive for another, and that is the widest of several such stretches. But to count as hyperbolic it has to be larger in size than ε₂ in both, and no such range is 0.05 eV wide. Within that stretch it comes nearest at 4.39 eV, where ε is −0.87 + 9.6i across c and 0.48 + 10i along c.", "The remaining notes are on the crystal's structure and ground state.", "The crystal lies 60 meV per atom above another structure of this formula, one from Alexandria in space group F-43m."]}, "run_times": {"this_property": ["r²SCAN single point with independent-particle optics (6 atoms, 864 k-points, 63 bands, k·p interpolation between the k-points): 78 s on 4 vCPUs (Intel Xeon)."]}}